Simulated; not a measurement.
{"formula": "Ba4InNb3O12", "space_group": "Im-3m", "property": "magnetic ground state among collinear orders", "method": {"name": "r²SCAN", "program": "dft", "known_error": "On oxides and halides that come out as metals without a U in our tests, it told rightly whether a magnet has a net moment or is an antiferromagnet in 25 of 44, and gave moments to 32 of 38 that have no magnetic order. Its competing phases and elements may have used any of our builds. Put on one zero, their energies agreed within 0.13 meV per atom in nine of ten, but about one magnetic run in fifty ended in another state."}, "notes": ["The moments are spins alone, and a site's is that within a sphere whose radius is about 0.4 of its atom's shortest bond. That holds only a third to three quarters of a 4d or 5d ion's spin.", "The polarisation is averaged over about 0.1 eV.", "Without a U, r²SCAN can turn an insulating oxide or halide with moments into a metal.", "r²SCAN can give a metal moments that are too large, or that the real one lacks, and can choose the wrong order."], "caution": "Some of these results are doubtful; see the notes after them.", "values": {"magnetic_order": "ferromagnetic", "kind_of_order_is_decided_in_this_method": true, "net_moment_μB_per_formula_unit": 2.0, "magnetisation_T": 0.083, "site_moments_μB": {"Nb": 0.31}, "spin_polarisation_at_fermi_level_percent": 100, "whole_band_gap_of_the_insulating_spin_eV": 3.65, "list_of_orders": [{"order": "parallel spins", "energy_meV_per_magnetic_atom": 0}, {"order": "spins opposed in 1/3 of the Nb–Nb pairs at 4.13 Å and 2/3 at 5.84 Å", "energy_meV_per_magnetic_atom": 18.1}, {"order": "spins opposed in none of the Nb–Nb pairs at 4.13 Å and half at 5.84 Å (0.3 μB on only 2/3 of the Nb)", "energy_meV_per_magnetic_atom": 22}, {"order": "no moments", "energy_meV_per_magnetic_atom": 53}]}, "structure": {"cell": {"a": 8.266}, "sites": [["Ba", "8c", 0.25, 0.25, 0.25], ["In", "2a", 0, 0, 0], ["Nb", "6b", 0, 0.5, 0.5], ["O", "12d", 0.25, 0, 0.5], ["O", "12e", 0.2597, 0, 0]], "relaxed_in": "r²SCAN", "starting_structure": "a calculated one from the Alexandria database"}, "ground_state": {"method": "r²SCAN", "program": "dft", "energy_above_hull_meV_per_atom": 67}, "notes_on_the_results": {"notes": ["By their coarse meshes of k-points, the list's energies can be several meV off.", "The pairs that O bridges at over 140° are Nb–O–Nb at 4.13 Å (180°).", "This is the lowest state found from six collinear starts. The list's distances and energies, per Nb, are from rougher runs with fewer k-points, on the structure relaxed from parallel spins. With the two compared states relaxed and with the full k-points, the best other state (spins opposed in 1/3 of the pairs at 4.13 Å and half at 5.84 Å) lies 6.7 meV per Nb higher.", "The Nb ions lie on a symmetry axis and, by a rough count from the net moment, may have their d level partly filled, and no run started from a Jahn–Teller distortion that alternates from ion to ion. So r²SCAN could have missed a gap that needs such a distortion, or an order of the orbitals or charges.", "The ground state's Fermi level lies about 0.6 eV above a gap of about 2.9 eV, with 2 electrons between them for every 20 atoms. It is a half-metal, with its gap in the minority spin."]}}